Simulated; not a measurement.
{"formula": "Li2TaNbRu2Si2", "space_group": "P-4m2", "property": "band gap", "method": {"name": "HSE06, without phonons or spin–orbit coupling, but for the values that name the coupling", "program": "dft", "known_error": "In our tests on 13 compounds of Ru, Rh or Os without moments, to which it gave under 2.3 eV, HSE06's gap was always wider than the measured one, by 0.35 eV on average."}, "notes": ["HSE06's band edges were sought on its k-mesh, at points where the ground state's bands lie at or near their edges, and where its own levels pointed to a narrower gap. So a place that symmetry doesn't fix is usually taken from those bands, and is only rough.", "The change that spin–orbit coupling makes to the gap is from HSE06 made self-consistent with it.", "Coordinates of k are in the reciprocal axes of the conventional cell."], "values": {"band_gap_eV": 0.89, "gap_type": "indirect", "valence_top_at": "R", "conduction_bottom_at": "M", "least_direct_gap_eV": 2.1, "least_direct_gap_at": "near k = (0.45, 0.45, 0.5)", "band_gap_with_spin_orbit_eV": 0.87, "least_direct_gap_with_spin_orbit_eV": 1.96}, "structure": {"cell": {"a": 4.25, "c": 6.013}, "sites": [["Li", "2g", 0, 0.5, 0.2512], ["Ta", "1a", 0, 0, 0], ["Nb", "1c", 0.5, 0.5, 0.5], ["Ru", "2g", 0, 0.5, 0.7506], ["Si", "1b", 0.5, 0.5, 0], ["Si", "1d", 0, 0, 0.5]], "relaxed_in": "r²SCAN", "starting_structure": "a calculated one from the Open Quantum Materials Database"}, "ground_state": {"method": "r²SCAN", "program": "dft", "energy_above_hull_meV_per_atom": 0, "band_gap_eV": 0.49, "band_gap_with_spin_orbit_eV": 0.48, "magnetic_order": "none"}, "run_times": {"this_property": ["HSE06 single point with band energies, 2 runs (8 atoms): 4 s (32 k-points, bands at 1 k-point) and 24 s (245 k-points, bands at 7 k-points) on 16 vCPUs.", "HSE06+SOC single point with band energies (8 atoms, 32 k-points, bands at 1 k-point): 42 s on 16 vCPUs (Intel Xeon).", "Together these used 19 vCPU-minutes."]}}